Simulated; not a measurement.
{"formula": "BaLaMn2Se5", "space_group": "P4/mmm", "property": "optical response and colour of a metal", "method": {"name": "r²SCAN+rVV10", "program": "dft", "known_error": "In our tests on 21 metals, its reflectance near 633 nm missed the measured one by 4 percentage points in the median, but by 19 to 28 in copper, TiN and AuAl₂, and in an earlier test by 38 in VN."}, "notes": ["The spectrum is that of independent particles, without local fields or spin–orbit coupling. The free electrons' damping isn't calculated, but taken as 0.1 eV. The transitions between bands are smeared by 0.1 eV, and their lifetimes, which would smooth peaks and dips, are left out.", "A reflectance is a flat surface's at normal incidence, and the colour is that of its mirror reflection in daylight. They and ε are means over polarisations. The film is free-standing and has that mean ε, and the sunlight is AM1.5G. The sphere is far smaller than the wavelength, and a value for a range is a mean over photon energy.", "These are the figures of the magnetic order that is given, and can change much with that order. The plasma energy and colour can be far off if the moments are false. r²SCAN+rVV10 misplaces the f levels of La, so the transitions from or to them are unreliable.", "The lowest plasmon is taken as the first energy at which ε₁ rises through zero with an ε₂ under 2, or under 5 if that zero is sharp. The strongest peak of energy loss can lie far higher.", "The remaining notes are on the crystal's structure and ground state.", "Without a U, r²SCAN+rVV10 can turn an insulating sulfide or selenide with moments into a metal, as r²SCAN did GaV₄S₈ in our tests, though most such metals had no gap in HSE06 either.", "r²SCAN+rVV10 can give a metal moments that are too large, or that the real one lacks, and can choose the wrong order."], "caution": "The crystal's structure or ground state is in some doubt; see the notes after the results.", "values": {"unscreened_plasma_energy_of_free_electrons_eV": 2.53, "least_unscreened_plasma_energy_over_polarisations_eV": 0.14, "polarisation_of_plasmon_and_onset": "across c", "lowest_plasmon_eV": 1.03, "interband_onset_eV": 1.42, "width_of_clear_window_above_plasmon_eV": 0.39, "reflectance_percent": {"450 nm": 33, "550 nm": 29, "633 nm": 26, "650 nm": 25}, "permittivity_at_633_nm": {"ε1": 8.6, "ε2": 2.2}, "interband_ε2": {"0.5 eV": 0.16, "0.75 eV": 0.8, "1 eV": 0.71, "1.25 eV": 0.65, "1.5 eV": 1.0, "2 eV": 2.2, "3 eV": 8.0, "5 eV": 7.6}, "colour_CIELAB": {"L*": 60, "a*": -2, "b*": -7, "C*": 7}, "sunlight_absorbed_by_an_opaque_piece_percent": 71, "daylight_through_a_10_nm_film_percent": 62, "width_of_hyperbolic_range_eV": 0.63, "absorption_of_a_small_sphere_in_water_um2_per_um3": {"400 to 700 nm": 7.3, "700 to 1350 nm": 4.5}, "mean_interband_ε2_from_800_to_2500_nm": 0.7}, "structure": {"cell": {"a": 4.957, "c": 9.583}, "sites": [["Ba", "1a", 0, 0, 0], ["La", "1b", 0, 0, 0.5], ["Mn", "2h", 0.5, 0.5, 0.2562], ["Se", "1c", 0.5, 0.5, 0], ["Se", "4i", 0, 0.5, 0.3045]], "relaxed_in": "r²SCAN+rVV10", "starting_structure": "a calculated one from the Open Quantum Materials Database"}, "ground_state": {"method": "r²SCAN+rVV10", "program": "dft", "energy_above_hull_meV_per_atom": 66, "magnetic_order": "antiferromagnetic"}, "notes_on_the_results": {"notes": ["The free electrons' plasma energy is 2.53 eV (3.1 across c and 0.1 along c). The plasmon is given for light polarised across c, where the crystal conducts best. With the transitions between bands, the lowest plasmon lies at 1.03 eV, where that polarisation's ε₁ rises through zero and ε₂, with the free electrons' part, is 1.7. By axis, the lowest plasmons are: 1.03 eV across c and none under 8 eV along c.", "Up to 8 eV, the mean ε₂ of the transitions between bands has local peaks of 8.1 at 3.0 eV and 7.7 at 5.0 eV. For light polarised across c, the ε₂ of the transitions between bands first reaches 1 at 1.42 eV. It stays under 1 from the plasmon up to 1.42 eV, which is a clear window of 0.39 eV.", "Between 0.5 and 5 eV, a small sphere of it in water absorbs with its most prominent peak at 0.89 eV, where its cross-section for each volume is 28 μm² per μm³ and ε is −3.1 + 2.2i for the polarisation that absorbs most. By 5 eV that cross-section has risen further, to 41. The sphere's plasmon needs ε₁ near −3.5 and a small ε₂.", "From 0.3 eV, the lowest energy that is looked at, to 0.93 eV the crystal is hyperbolic: ε₁ is negative for one polarisation and positive for another, and in both larger in size than ε₂. The loss matters least at 0.52 eV, where ε is −25 + 6.8i across c and 8.4 + 0.25i along c. Its upper end is set by the negative ε₁, and just beyond it ε is −1.9 + 1.9i across c.", "The remaining notes are on the crystal's structure and ground state.", "The Mn ions lie on a symmetry axis and, by a rough count from the net moment, may have their d level partly filled, and no run started from a Jahn–Teller distortion that alternates from ion to ion. So r²SCAN+rVV10 could have missed a gap that needs such a distortion, or an order of the orbitals or charges."]}, "run_times": {"this_property": ["r²SCAN+rVV10 single point with independent-particle optics (9 atoms, 392 k-points, 196-point k-mesh for the optics, 158 bands, k·p interpolation between the k-points, spin-polarised): 66 s on 16 vCPUs (AMD EPYC)."]}}